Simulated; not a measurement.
{"formula": "AuSnSe4", "space_group": "C2/m", "property": "optical response and colour of a metal", "method": {"name": "r²SCAN+rVV10", "program": "dft", "known_error": "In our tests on 21 metals, its reflectance near 633 nm missed the measured one by 4 percentage points in the median, but by 19 to 28 in copper, TiN and AuAl₂, and in an earlier test by 38 in VN."}, "notes": ["The spectrum is that of independent particles, without local fields or spin–orbit coupling. The free electrons' damping isn't calculated, but taken as 0.1 eV. The transitions between bands are smeared by 0.1 eV, and their lifetimes, which would smooth peaks and dips, are left out.", "A reflectance is a flat surface's at normal incidence, and the colour is that of its mirror reflection in daylight. They and ε are means over polarisations. The film is free-standing and has that mean ε, and the sunlight is AM1.5G. The sphere is far smaller than the wavelength, and a value for a range is a mean over photon energy.", "Local fields would change ε most for light polarised perpendicular to its layers.", "The lowest plasmon is taken as the first energy at which ε₁ rises through zero with an ε₂ under 2, or under 5 if that zero is sharp. The strongest peak of energy loss can lie far higher. Over 8 eV ε₁ often grazes zero, so the plasmon can be many eV wide, and another zero could have counted. Its energy hasn't been tested against measurement."], "structure": {"cell": {"a": 12.374, "b": 3.889, "c": 6.67, "beta": 121.13}, "sites": [["Au", "2a", 0, 0, 0], ["Sn", "2d", 0, 0.5, 0.5], ["Se", "4i", 0.1313, 0, 0.4369], ["Se", "4i", 0.3469, 0, 0.0217]], "relaxed_in": "r²SCAN+rVV10", "starting_structure": "a calculated one from the Alexandria database"}, "values": {"unscreened_plasma_energy_of_free_electrons_eV": 5.12, "least_unscreened_plasma_energy_over_polarisations_eV": 1.7, "polarisation_of_plasmon_and_onset": "in the direction in which the crystal conducts best", "lowest_plasmon_eV": 17.94, "interband_onset_eV": null, "reflectance_percent": {"450 nm": 50, "550 nm": 56, "633 nm": 59, "650 nm": 59}, "permittivity_at_633_nm": {"ε1": -2.4, "ε2": 16}, "interband_ε2": {"0.5 eV": 28, "0.75 eV": 18, "1 eV": 15, "1.25 eV": 17, "1.5 eV": 18, "2 eV": 16, "3 eV": 8.1, "5 eV": 9.2}, "plasmonic_quality_−ε1/ε2_at_633_nm": 0.14, "colour_CIELAB": {"L*": 80, "a*": 0, "b*": 7, "C*": 7}, "sunlight_absorbed_by_an_opaque_piece_percent": 42, "daylight_through_a_10_nm_film_percent": 32, "width_of_hyperbolic_range_eV": 0.64, "absorption_of_a_small_sphere_in_water_um2_per_um3": {"400 to 700 nm": 22, "700 to 1350 nm": 4.9}, "mean_interband_ε2_from_800_to_2500_nm": 18}, "ground_state": {"method": "r²SCAN+rVV10", "program": "dft", "energy_above_hull_meV_per_atom": 69, "magnetic_order": "none"}, "notes_on_the_results": {"notes": ["The free electrons' plasma energy is 5.12 eV (6.4 along a, 5.9 along b and 1.7 perpendicular to the ab plane). The plasmon is given for light polarised in the direction in which the crystal conducts best. That polarisation's ε₁ first rises through zero at 3.97 eV, but with an ε₂ of 4.7 that is too damped to count as a plasmon. With such a loss a zero counts only if its width is under a fifth of its energy, and this one's width is 1.64 eV. The lowest zero that is sharp, or has little loss, is the plasmon at 17.94 eV.", "Up to 8 eV, the mean ε₂ of the transitions between bands has local peaks of 19 at 1.4 eV and 9.4 at 5.1 eV. For light polarised in the direction in which the crystal conducts best, the ε₂ of the transitions between bands is already over 1 at 0.3 eV, the lowest energy that is looked at, so no onset is given. A clear window, in which it stays under 1 just above the plasmon, is looked for only where the plasmon lies under 5 eV.", "At 633 nm, by axis, ε is −13 + 20i at 9° from a, −9.2 + 12i along b and 15 + 17i nearly perpendicular to the ab plane. Depending on the polarisation, the reflectance runs from 46 to 67%, a contrast of 21 points.", "Between 0.5 and 5 eV, a small sphere of it in water absorbs with its most prominent peak at 3.72 eV, where its cross-section for each volume is 49 μm² per μm³ and ε is −2.0 + 5.3i for the polarisation that absorbs most. The sphere's plasmon needs ε₁ near −3.5 and a small ε₂.", "From 0.48 eV to 1.12 eV the crystal is hyperbolic: ε₁ is negative for one polarisation and positive for another, and in both larger in size than ε₂. The loss matters least at 0.68 eV, where ε is −74 + 40i along a and 17 + 6.5i perpendicular to the ab plane. Its lower end is set by the positive ε₁, and just beyond it ε is 8.9 + 8.9i perpendicular to the ab plane. Its upper end is set by the negative ε₁, and just beyond it ε is −18 + 18i at 6° from a."]}, "run_times": {"this_property": ["r²SCAN+rVV10 single point with independent-particle optics (6 atoms, 480 k-points, 240-point k-mesh for the optics, 90 bands, k·p interpolation between the k-points): 92 s on 4 vCPUs (AMD EPYC)."]}}